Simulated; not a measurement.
{"what": "Modifying a surface, as before an etch: added S, on bare Al(110)", "coverage": "1 S atom in the cell, which is 1.1 per nm², or 1/8 for each (1×1) cell of the unreconstructed face", "series": "The coverage changes, through 1, 2, 4, 6, 8, 12 and 16 in the cell.", "method": "Plane-wave PAW DFT in our DFT code, with a smooth cutoff centred on 570 eV, a shifted 3×4 mesh, a dipole correction, and Gaussian smearing of 0.2 eV, extrapolated to zero. Slabs and gases were relaxed in r²SCAN+rVV10. RPBE and rev-vdW-DF2 are single points on the r²SCAN+rVV10 structures and lattice, and of those only rev-vdW-DF2 has dispersion. The cell keeps the untreated lattice, so a modified layer can be strained. Energies have no zero-point, thermal or spin–orbit terms, and none is a barrier. Each slab's energy had a search for lower electronic states, spin-polarised ones included. Each gas is the lowest of a few shapes, in each functional's own lowest spin, which needn't be the measured ground state.", "starting_surface": "Al₆₄, over 90.0 Å². The slab was cut from the bulk crystal, with 8 atomic layers. The lowest 3 are held at the bulk's places.", "search": "Basin hopping with short anneals, on the learned potentials PET-MAD-XS and PET-MAD-S (1.6), which have no spin, tried 5,931 structures, with the added atoms on the surface, in its bonds and beneath it. The lowest structures with other added elements were also tried here, first on a learned potential. The surface's own atoms could move, but none was added or lost. A structure didn't count if a molecule had come off, if two like added atoms had bonded, if one lay among the held atoms, or if it stood over 6 Å above the starting top. DFT calculated 15 of them and relaxed 3, with PET-MAD-S choosing the optimiser's steps. DFT ranked them without spin, apart from the few that had a search for lower states. The lowest in this cell needn't be the real surface's form, nor one that it can reach.", "known_errors": "This kind's check against measurements passed for structures, and missed for energies and levels. In r²SCAN+rVV10, 25 bond lengths of adatoms on metals, Si and Ge were off by a mean 1.3% (0.03 Å), and the commonest site was right in all 30 layers, though for I on Ni(100) the lowest structure was a rebuilt one, and not the measured overlayer. It overbound H, O, Cl and I on metals by a mean 12% of the bond to the free atom (0.41 eV in 14 cases, against a mark of 8%), and by 28% in the four with a halogen. On those 14, rev-vdW-DF2 erred by 12% and RPBE by 5%. They take the lowest calculated coverage, which can be below the measured one. In r²SCAN+rVV10, eight changes of a work function, ionisation energy or electron affinity were off by a mean 38% (0.51 eV, against a mark of 25%), and 11 of 12 measured signs were right. The largest error was 87% (2.6 eV), for O on diamond, where the search found a rebuilt layer that the real surface needn't have. Against nine measured enthalpies of reactions among main-group gases, the bare electronic energies were off by a mean 2% (0.16 eV) in r²SCAN+rVV10, 8% in RPBE, 5% in rev-vdW-DF2 and 2% in HSE06. Against four of tungsten's fluorides, which also lack spin–orbit coupling, r²SCAN+rVV10 overbound by a mean 7% (0.9 eV). Removal energies haven't been checked against measurements, and aren't etch rates. They can jump by several eV between coverages, with how well the hole heals. Of about 1,600 whose remaining atoms another calculation also reached, a fifth were over 10% lower with the rest in its lowest known form. RPBE's removal energies can be far below the others'. In one test each on Si, TiN and HfO₂, relaxing the slabs in RPBE at its own volume raised them by 1, 5 and 19% (up to 0.65 eV), which closed under a fifth of that difference. A second search, twice as hard and from another seed, ended over 0.05 eV a cell above or below the first in 3 of 78 plain overlayers, and in 33 of 76 rebuilt layers. Those 33 differed by a median 3% of the mean reaction energy (0.04 eV), and four by over 10%. On the same structures and one k-point, VASP differed from our DFT code by a mean 0.7% in both 173 reaction energies (0.01 eV) and 100 removal energies (0.03 eV).", "lowest_structure_in_r²SCAN+rVV10": "The added atoms lie on the surface, and break none of its back bonds.", "reaction_energies_eV (negative is downhill)": [{"reaction": "1/2 S₂(g) → S(surface)", "mean_from_the_starting_surface": {"r²SCAN+rVV10": -2.63, "RPBE": -2.15, "rev-vdW-DF2": -2.44}, "methods_on_its_sign": "they agree"}, {"reaction": "S(g) → S(surface)", "mean_from_the_starting_surface": {"r²SCAN+rVV10": -5.06, "RPBE": -4.49, "rev-vdW-DF2": -4.9}, "methods_on_its_sign": "they agree"}, {"reaction": "H₂S(g) → S(surface) + H₂(g)", "mean_from_the_starting_surface": {"r²SCAN+rVV10": -1.82, "RPBE": -1.39, "rev-vdW-DF2": -1.68}, "methods_on_its_sign": "they agree"}], "taking_off_an_atom": {"about": "The energy to take one atom of the surface into the gas, alone or with ligands from within 5 Å. PET-MAD-S ranked up to 12 unlike atoms that have enough within that reach, mostly with only their own and the nearest others, and DFT relaxed what the easiest of those left behind. That had no further search, so each value is an upper bound on its reaction's energy in this cell. A lone atom was taken from a modified site. Bonds and moves are net changes, since a like atom can drop into the hole. Only these products were tried.", "from_this_surface": [{"leaves_as": "Al(g)", "its_unpaired_electrons_in_r²SCAN+rVV10": 1, "energy_eV": {"r²SCAN+rVV10": 4.17, "RPBE": 3.5, "rev-vdW-DF2": 3.55}, "methods_on_the_sign": "they agree", "bonds_cut": {"Al–Al": 6, "Al–S": 1}, "net_bonds_gained_by_the_rest": {"Al–S": 2}, "atoms_tried": 1, "largest_move_of_the_rest_Å": 0.99}], "from_the_starting_surface": [{"leaves_as": "Al(g)", "its_unpaired_electrons_in_r²SCAN+rVV10": 1, "energy_eV": {"r²SCAN+rVV10": 3.92, "RPBE": 3.27, "rev-vdW-DF2": 3.48}, "methods_on_the_sign": "they agree", "bonds_cut": {"Al–Al": 7}, "atoms_tried": 3, "largest_move_of_the_rest_Å": 0.09}]}, "the_modified_layer": {"about": "All in r²SCAN+rVV10, as means over each group. For the surface's own atoms, two numbers are the values before and after the modification. Bonds are judged by distance. A back bond joins two of the starting surface's atoms, other than H and terminal groups, and counts as broken once it's 25% longer or another atom has gone into it. ICOHP (more negative for a stronger covalent bond, and not a bond energy) and the bond order ICOBI come from our DFT code's own, still provisional projection, and compare only between bonds of the same elements. Bader's charges are left out where their basins are in doubt. Löwdin's depend on the projection, and show only trends.", "added_atoms": [{"atoms": "1 S, bonded to 2 Al", "height_over_those_Å": 1.62, "Bader_charge_e": -1.51, "Löwdin_charge_e": -0.34, "S–Al": {"length_Å": 2.23, "ICOHP_eV": -6.03, "ICOBI": 0.89}}], "lowest_and_highest_added_atom_over_the_starting_top_Å": [1.67, 1.67], "mean_distance_to_the_nearest_like_added_atom_Å": {"S": 7.98}, "the_surface's_atoms": [{"atoms": "2 Al, bonded to 1 S of the added atoms", "rise_Å": 0.05, "Bader_charge_e": [-0.07, 0.67], "change_of_Löwdin_charge_e": 0.21, "back_bonds_an_atom": {"before": 7.0, "kept": 7.0}, "kept_back_bonds": {"to": "Al", "length_Å": [2.789, 2.843], "ICOHP_eV": [-2.21, -1.87], "ICOBI": [0.37, 0.284]}}], "broken_back_bonds_in_the_cell": 0}, "levels_eV": {"work_function_before_and_after": {"r²SCAN+rVV10": [4.18, 4.54], "RPBE": [4.03, 4.37], "rev-vdW-DF2": [4.26, 4.6]}, "its_change": {"r²SCAN+rVV10": 0.36, "RPBE": 0.34, "rev-vdW-DF2": 0.34}}, "other_structures": {"others_that_r²SCAN+rVV10_relaxed_to_within_0.01_to_0.2_eV_a_cell": 1, "some_with_other_sites_or_bonds (which needn't be the next lowest)": [{"r²SCAN+rVV10_energy_above_this_one_eV_a_cell": 0.66, "added_atoms": "1 S bonded to 3 Al. Broken bonds of the surface's own: 6. New ones: 3."}]}, "structure": {"about": "Relaxed in r²SCAN+rVV10, in Cartesian Å, and without its 40 deepest atoms.", "cell": [[11.281, 0.0, 0.0], [0.0, 7.977, 0.0], [0.0, 0.0, 29.0]], "added": ["S 9.87 3.99 13.48"], "others": ["Al 0.12 3.99 11.86", "Al 8.34 3.99 11.86", "Al 2.82 0.00 11.82", "Al 5.64 0.00 11.82", "Al 2.84 3.99 11.81", "Al 5.62 3.99 11.81", "Al 11.26 0.00 11.79", "Al 8.48 0.00 11.79", "Al 7.05 1.98 10.50", "Al 1.41 1.98 10.50", "Al 7.05 5.99 10.50", "Al 1.41 5.99 10.50", "Al 4.23 5.99 10.49", "Al 4.23 1.99 10.49", "Al 9.87 6.00 10.43", "Al 9.87 1.97 10.43", "Al 8.47 3.99 9.05", "Al 11.27 3.99 9.05", "Al 2.81 3.99 9.04", "Al 5.65 3.99 9.04", "Al 2.82 0.00 9.03", "Al 5.64 0.00 9.03", "Al 8.45 0.00 9.01", "Al 0.01 0.00 9.01"]}, "run_times": ["r²SCAN+rVV10 relaxation of the starting surface in our DFT code, with other functionals' single points (64 atoms): 290 s on 16 vCPUs (AMD EPYC).", "r²SCAN+rVV10 relaxations of a gas in our DFT code, with other functionals' single points, 5 runs (1 to 3 atoms): 29 to 1,029 s each on 8 vCPUs (AMD EPYC).", "relaxations with the treatment undone, on the learned potential PET-MAD-S (1.6): 48 s on 32 vCPUs (AMD EPYC 9755).", "r²SCAN+rVV10 relaxations of the surfaces that products leave behind, in our DFT code, with other functionals' single points, 2 runs (63 to 64 atoms): 217 to 539 s each on 32 vCPUs (AMD EPYC).", "basin hopping on the learned potentials PET-MAD-XS and PET-MAD-S (1.6), 2 runs (65 atoms): 776 to 993 s each on 16 vCPUs (AMD EPYC, Intel Xeon).", "r²SCAN+rVV10 relaxations of a coverage's candidates in our DFT code, with other functionals' single points (65 atoms): 630 s on 32 vCPUs (Intel Xeon).", "relaxations with a learned potential, and not DFT (65 atoms): 1 s on one shared H100."]}